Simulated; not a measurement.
{"step": "MoOCl4* → MoOCl3* + Cl*", "covered_by": "I*, 7 in the cell, or 5.6 a nm²", "face": "tetragonal MoSi₂(112)", "about": "Part of a network of reactions for the thermal atomic layer deposition of MoSi2 on itself. The slab was cut from the crystal at rev-vdW-DF2's lattice (a = 3.215, c = 7.867 Å), and is 8.3 Å thick, with its lowest 57% of atoms held and Si outermost. In rev-vdW-DF2 it had the lowest surface energy of 19 endings of 9 low-index faces that aren't polar, each in its smallest cell, at chemical potentials midway between those of the film's equilibria with its two neighbouring solids. In rev-vdW-DF2's tests of this slab with Cl, CO and an adatom, a finer k-mesh than the energies' moved an energy of adsorption by up to 0.02 eV (1.8%), a wider cell (where the site was the same) by 0.03 eV (2.3%), and more held layers by 0.09 eV (7.4%), where the percentages are of those energies' mean size. Its outer atoms shift off their symmetric places, in patterns that lie within 0.02 eV a cell of one another. The film is taken to be this form of the crystal, though it may grow in another, or be amorphous.", "method": "Plane-wave PAW DFT in our DFT code. rev-vdW-DF2 made the structures and vibrations, from starts that learned potentials proposed, and r²SCAN+rVV10, optB88-vdW and RPBE are single points on those structures. optB88-vdW is close kin to rev-vdW-DF2, so their agreement shows little. RPBE has no dispersion, so it binds large fragments too weakly, to the slab and to each other. A star marks what is adsorbed. Energies are electronic, with no zero-point energy unless they say so. PET-MAD ran with D3 dispersion. The slab is Mo24Si60, with its lowest 48 atoms held, in a cell of 1.24 nm² by 27.5 Å, with a dipole correction. Its k-mesh is 2×2 shifted for structures and 3×3 for energies, which are extrapolated from a Gaussian smearing of 0.2 eV. Each energy had a search for lower electronic states. rev-vdW-DF2's also tested for a magnet, and the other methods have spin only where it found one. In a bond or a structure the slab's atoms are marked (s) and the layer's (l), and z is from the slab's highest atom under the layer alone. Atoms count as bonded within 1.22 times the sum of their covalent radii plus 0.1 Å, and hollows of different stacking aren't told apart. Wavenumbers are with the slab held still, so by the reduced mass the stretch of a bond to one of its atoms is too low, by up to about half where that atom is much the lighter. The layer is held still too, so the stretch of a heavy atom's bond to one of its light atoms can be several times too low. The layer's copies are spectators, and whatever the equation names is added to them. Every structure has that same count, which stay whole on the slab but are arranged anew, and its energy is taken against the layer alone, as its own search arranged it, which needn't be the lowest way. What is added can squeeze the spectators into the rest of a small cell, which can cost more than on a wide face at this coverage. Only a metal atom that is added, bare or in a complex, may bond to spectators, and not if one of its ligands is their like. Any other bond to one counts as another species, and so as another step. Whether such a layer would form, or last at a process's temperature, isn't tested here. Each reactant and product is at its lowest found, in a cell of its own with the whole layer. But MoOCl4* was sought by landing the free molecule, so a lower form may lie behind a barrier. A path may pass through such a form, and the values still count from the given one.", "the_layer_alone_in_rev-vdW-DF2": {"copies_by_their_bonds": {"I to 1 Si": 6, "I to 1 Mo and 2 Si": 1}, "it_rebuilds_the_face": "It moves atoms of the slab by up to about 1.0 Å."}, "search": "The learned potential PET-MAD began 18 scans and 40 guesses with the bonds half made, tried tops in 80 further arrangements of the spectators, and refined the lowest. DFT tried 2 of its lowest paths, and a lower one may exist. Moves between sites, of the spectators too, are taken to be faster than the step.", "known_errors": ["Against 15 barriers of small molecules on Ru, Rh, Ir and NiAl, derived from measurements (three are those of functionals that match molecular beams, one of them RPBE), the mean absolute error was 0.41 eV (46% of the mean size) in rev-vdW-DF2, 0.50 (55%) in r²SCAN+rVV10, 0.35 (39%) in optB88-vdW and 0.16 (18%) in RPBE. On average rev-vdW-DF2 put the 7 from the gas 0.56 eV (77%) too low, the 5 splittings on the surface 0.29 eV (31%) too low and the 3 recombinations 0.28 eV (22%) too high. In rev-vdW-DF2, 29 differences between them of over 0.2 eV (0.87 on average) were 58% off, and 86% had the right sign. So rev-vdW-DF2 missed our pass mark (0.2 eV and 25%, with differences under 50% off and 85% right in sign). RPBE met it. Trends between faces are barely tested. No measured case had a halogen, a precursor or a large ligand, or was on Mo or a silicide.", "In all 26 whole reactions that were checked against tabulated enthalpies (of metal halides, carbonyls and RuO₄), all four methods put the way from the gaseous precursor to the film too far uphill, by a mean 1.6 to 1.9 eV a molecule (47% to 57% of the mean size). Their spread doesn't show this error, and how it's shared among the steps is unknown.", "That check is of clean faces. Among spectators only two values were checked, water's binding among O on Ru and CO's barrier to burning among O on Rh (with 0.44 of a layer, against the measured 0.5), and the mean absolute error was 0.18 eV (20% of the mean size) in rev-vdW-DF2, 0.33 (37%) in r²SCAN+rVV10, 0.18 (21%) in optB88-vdW and 0.27 (30%) in RPBE. These are too few for a pass.", "A lower arrangement may exist. A fragment that is no step's reactant has seldom had such a start.", "Of 161 random states and tops on covered faces, a search twice as long from another seed found one lower by over 0.1 eV for 29 (18%), by 1.12 eV at most, and only a higher one for 25. It found one for 1 of the 2 that had none.", "In 14 random cases with no spin in the narrower cells, VASP's r²SCAN+rVV10 gave the saddles' heights over their two ends within 0.008 eV of this program's on average (1.0% of their mean size), and 0.04 eV at worst."], "outcome": "The top is a saddle that was converged on DFT's forces, with a negative curvature along its mode. DFT relaxations from its two sides gave the structures before and after it. Those could stop at 0.05 eV/Å, so either may be a shelf and no true minimum.", "top_above_the_reactants_eV": {"covered": {"rev-vdW-DF2": 0.28, "r²SCAN+rVV10": 0.15, "optB88-vdW": 0.26, "RPBE": 0.09, "range": "0.19 eV, 97% of their mean size (0.13 eV without RPBE)"}, "clean": {"rev-vdW-DF2": 0.19, "r²SCAN+rVV10": 0.17, "optB88-vdW": 0.18, "RPBE": 0.07}}, "top_above_the_free_molecule_eV": {"covered": {"rev-vdW-DF2": -1.08, "r²SCAN+rVV10": -1.78, "optB88-vdW": -1.26, "RPBE": 0.84, "range": "2.62 eV, 211% of their mean size (0.70 eV without RPBE)", "signs": "differ, but only by RPBE's"}, "clean": {"rev-vdW-DF2": -2.72, "r²SCAN+rVV10": -3.1, "optB88-vdW": -2.79, "RPBE": -1.48}}, "rise_of_the_top_from_the_clean_face_eV": {"rev-vdW-DF2": 1.64, "r²SCAN+rVV10": 1.32, "optB88-vdW": 1.52, "RPBE": 2.32, "range": "1.00 eV, 59% of their mean size (0.32 eV without RPBE)", "signs": "agree"}, "rates": {"about": "By transition-state theory, at kT/h over the highest in free energy of the top and the two sides, with no tunnelling, diffusion or count of equivalent paths. Where two fragments meet, a constant is per site, and is to be multiplied by both coverages. The adsorbate's atoms vibrate harmonically on a rigid slab, with imaginary modes and those under 50 cm⁻¹ raised to that, which understates the entropy of what is loosely bound. They leave out the layer's own vibrations and the entropy of its arrangements. The products apart have no energy here, so no rise to them is counted.", "°C": [200, 300, 400], "forward": {"rev-vdW-DF2_zero_point_change_to_the_top_eV": -0.02, "rev-vdW-DF2_prefactor_over_the_top_at_300_°C_per_s": "6.2e+12", "log10_rate_constant_per_s": {"rev-vdW-DF2": [9.9, 10.4, 10.8], "r²SCAN+rVV10": [11.4, 11.6, 11.8], "optB88-vdW": [10.2, 10.7, 11.0], "RPBE": [12.0, 12.2, 12.3], "range": [2.1, 1.8, 1.5], "range_without_RPBE": [1.5, 1.2, 1.0]}}, "from_the_gas": {"about": "Of an ideal gas that is trapped at every collision, and then either leaves or takes this step, on 15 sites a nm². It assumes a free way to where the path begins, which may be a ready hole in the layer, so the real chance may be orders of magnitude lower.", "collisions_per_site_and_s_at_10_Pa": [5100.0, 4600.0, 4300.0], "log10_chance_per_collision_if_the_way_in_is_free": {"rev-vdW-DF2": [0.0, 0.0, 0.0], "r²SCAN+rVV10": [0.0, 0.0, 0.0], "optB88-vdW": [0.0, 0.0, 0.0], "RPBE": [-13.9, -12.2, -10.9], "range": [13.9, 12.2, 10.9], "range_without_RPBE": [0.0, 0.0, 0.0]}}}, "in_rev-vdW-DF2": {"apart": {"MoOCl4*": "Cl to 1 Si; O to 1 Si; Mo to a spectator's I", "Cl*": "Cl to 1 Si"}, "along_the_path": {"before": {"eV_against_the_top_on_the_structures_mesh": -0.2, "parting_Mo1–Cl4_Å": 2.71, "bonded": "Cl to 1 Si; O to 1 Si; Mo to a spectator's I"}, "top": {"eV_against_the_top_on_the_structures_mesh": 0.0, "parting_Mo1–Cl4_Å": 3.88, "bonded": "Cl to 1 Si; O to 1 Si"}, "after": {"eV_against_the_top_on_the_structures_mesh": -0.18, "parting_Mo1–Cl4_Å": 4.47, "bonded": "Cl to 1 Si; O to 1 Si; Mo to a spectator's I"}}, "at_the_top": {"bonds_to_the_slab_Å": {"Cl4–Si(s)": [2.09], "O6–Si(s)": [1.67]}, "own_bonds_Å": {"Mo1–Cl2": 2.27, "Mo1–Cl3": 2.26, "Mo1–Cl5": 2.27, "Mo1–O6": 1.88}, "bader_charge_e": -1.61, "bader_charges_e": {"Mo1": 1.84, "Cl2": -0.48, "Cl3": -0.44, "Cl4": -0.73, "Cl5": -0.46, "O6": -1.34}, "work_function_eV": {"the_layer_alone": 5.22, "with_it": 5.39}, "moment_of_the_cell_μB": 1.84, "wavenumbers_cm-1": "34i 32 55 71 76 86 93 103 112 136 176 193 218 328 367 378 394 721", "to_the_nearest_spectators_Å": ["Mo1–I(l) 3.50", "Cl5–I(l) 3.61", "Mo1–I(l) 3.68"], "structure_Å": "Mo1 0.00 0.00 3.39; Cl2 -1.14 -1.65 4.46; Cl3 1.87 0.11 4.66; Cl4 3.52 0.45 1.80; Cl5 -0.85 1.92 4.26; O6 0.09 0.27 1.53; Si(s) 3.48 0.26 -0.28; Si(s) 0.37 0.46 -0.10; I(l) 1.82 -2.84 2.46; I(l) -2.29 3.14 1.19; I(l) -3.51 0.02 2.28"}}, "notes": ["MoOCl4* is bound differently on the clean face (Mo to 1 Mo and 1 Si; Cl to 1 Si (×3)), so the two faces' values are of unlike states.", "The two faces' tops are bound in unlike ways, so their difference includes a change of path.", "In RPBE the reactant lies above the free molecule at this structure, so barriers and rates from that state mean little there."], "doubts": ["The barrier to getting through the layer from the gas has no estimate here, and may be what limits this step.", "Some of these results are doubtful; see the notes after them."], "notes_on_the_results": {"doubts": ["MoOCl4*, with the layer, moves an atom of the slab by about 1.1 Å, so it doesn't simply lie on the face as that was cut.", "MoOCl4* on the clean face moves distant atoms of the slab by up to 0.46 Å, so its energy may include a change of the face itself.", "On PET-MAD 17 of 64 starts of MoOCl4* on the clean face broke up, so it may split as it lands. Its state is only the lowest that stayed whole.", "Cl*, with the layer, moves an atom of the slab by about 0.87 Å, so it doesn't simply lie on the face as that was cut.", "The top, with the layer, moves an atom of the slab by about 1.05 Å, so it doesn't simply lie on the face as that was cut.", "The clean face's top moves distant atoms of the slab by up to 0.42 Å, so its energy may include a change of the face itself."]}, "run_times": ["a search for a fragment's layers with the learned potential PET-MAD (102 atoms): 2,400 s on 16 vCPUs (AMD EPYC).", "anneals by molecular dynamics, and relaxations with a learned potential, and not DFT (91 atoms): 99 s on one shared H100.", "relaxations with a learned potential, and not DFT (91 atoms): 2 s on one shared H100.", "rev-vdW-DF2 relaxation of a slab in our DFT code, 5 runs (91 atoms): 82 to 220 s each on 16 vCPUs (AMD EPYC, Intel Xeon).", "rev-vdW-DF2 single point on a slab in our DFT code, with a search for lower electronic states, 4 runs (91 to 97 atoms): 32 to 470 s each on 16 vCPUs (AMD EPYC, Intel Xeon).", "a search for a fragment's poses with the learned potential PET-MAD (90 atoms): 503 s on 16 vCPUs (AMD EPYC).", "a search for a step's saddles with the learned potential PET-MAD, 2 runs (90 to 97 atoms): 1,399 to 1,440 s each on 16 vCPUs (AMD EPYC, Intel Xeon).", "a search for a fragment's poses among spectators with the learned potential PET-MAD (97 atoms): 2,454 s on 16 vCPUs (Intel Xeon).", "rev-vdW-DF2 search for a saddle and its ends in our DFT code, with the learned potential PET-MAD choosing the steps (97 atoms): 3,975 s on 16 vCPUs (AMD EPYC).", "r²SCAN+rVV10 single point on a slab in our DFT code, with a search for lower electronic states, 2 runs (91 to 97 atoms): 152 to 644 s each on 16 vCPUs (AMD EPYC).", "optB88-vdW single point on a slab in our DFT code, with a search for lower electronic states, 2 runs (91 to 97 atoms): 70 to 924 s each on 16 vCPUs (AMD EPYC, Intel Xeon).", "RPBE single point on a slab in our DFT code, with a search for lower electronic states, 2 runs (91 to 97 atoms): 124 to 338 s each on 16 vCPUs (AMD EPYC, Intel Xeon).", "rev-vdW-DF2 force constants of an adsorbate by finite differences in our DFT code (97 atoms): 1,429 s on 16 vCPUs (Intel Xeon)."]}